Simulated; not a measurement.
{"formula": "RaMn(CO3)F2", "space_group": "P6_3/m", "property": "band gap", "method": {"name": "HSE06, without phonons or spin–orbit coupling, but for the values that name the coupling", "program": "dft"}, "notes": ["Whether the gap is direct is judged in the zone of the magnetic cell, which is twice as large as the crystal's primitive cell and folds its bands.", "Excitations within a partly filled d shell can absorb light far below this gap.", "That is with the moments along c, and is only an estimate, since a magnet's band edges may be other states in the two methods.", "The remaining notes are on the crystal's structure and ground state.", "Nearly all the compounds of Ra from which the hull is built are copies of like elements' compounds, so a missing competing phase is likelier than usual.", "r²SCAN+U can choose the wrong magnetic order, or give one to a crystal that really has none."], "values": {"band_gap_eV": 5.49, "gap_type": "indirect", "least_direct_gap_eV": 5.55, "band_gap_with_spin_orbit_eV": 5.5, "sizes_of_the_largest_moments_within_atomic_spheres_μB": {"Mn": 4.17}}, "structure": {"cell": {"a": 4.971, "c": 10.152}, "sites": [["Ra", "2b", 0, 0, 0], ["Mn", "2c", "1/3", "2/3", 0.25], ["C", "2d", "2/3", "1/3", 0.25], ["O", "6h", 0.378, 0.124, 0.25], ["F", "4f", "1/3", "2/3", 0.0474]], "relaxed_in": "r²SCAN+U (U = 1.7 eV on Mn)", "starting_structure": "a guess, made by putting other elements into another crystal's structure, with its cell estimated from like compounds, by learned potentials and a fit to DFT's volumes"}, "ground_state": {"method": "r²SCAN+U", "program": "dft", "energy_above_hull_meV_per_atom": 0, "band_gap_eV": 4.47, "band_gap_with_spin_orbit_eV": 4.47, "magnetic_order": "antiferromagnetic"}, "notes_on_the_results": {"notes": ["The gap with spin–orbit coupling is HSE06's, plus the 0.01 eV that the coupling adds to the gap in r²SCAN+U on this structure."], "on_the_method": {"known_error": "We have no test on such salts of divalent manganese, and in our tests on ten ionic halides without moments, to which it gave 4 to 6 eV, HSE06 was 1.1 to 2.6 eV narrower than the measured band gap."}}, "run_times": {"this_property": ["HSE06 single point with band energies (32 atoms, 8 k-points, bands at 3 k-points, spin-polarised): 68 s on 32 vCPUs (Intel Xeon)."]}}